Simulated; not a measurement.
{"formula": "Nb2Fe3Zn", "space_group": "R-3m", "property": "orbital make-up of the electronic states", "method": {"name": "r²SCAN, with Löwdin's projections of the states", "program": "our DFT code", "known_error": "In our tests on 61 crystals, our DFT code and VASP agreed within 0.05 eV on a centre and 1 point on a share nine times in ten, but another choice of orbitals often changes a share by 10 to 60% of itself, and typically moves a centre by 0.1 eV, or by 0.3 for an early metal's d and 0.7 for a metal's p."}, "notes": ["Our DFT code projects the states on free atoms' orbitals, made orthogonal by Löwdin's method, and our own script averages over energy, so counts and shares are approximate.", "A shell's centre is the mean energy of the middle 80% of its filled states, over all its element's atoms, and its marks are the means around their 10% and 90% points. Its count includes its share of the bonds, so a formally empty shell has one too.", "In our tests against measurement (in arXiv:1505.05245 and arXiv:2007.11150), r²SCAN put the d states of Zn and Cd 1.6 to 3.2 eV too high.", "Energies are from the Fermi level, and states are counted down to −12 eV, or −17 for Nb 4d and Zn 3d. A shell may have gaps between its marks, so its centre is a mean and needn't be a level. Weight in a distant band can pull a mark far out, and the centre too.", "Densities of states are of both spins, and are converged to about 5%, except beside narrow peaks and in dips. Those at the Fermi level are averaged over about 0.1 eV, so beside a steep edge they take in its tail.", "The rest of the states lies in shells that aren't named, such as most elements' outer s, or in no orbital, as between the atoms. Most metals' empty p shells aren't projected on, so their neighbours' counts and shares take in part of that weight.", "The remaining notes are on the crystal's structure and ground state.", "r²SCAN puts the magnetic metals Cr, Fe and Co too low in energy beside many of their compounds, so one that has been made can seem unstable, most of all where that element is among its competing phases.", "r²SCAN can give a metal moments that are too large, or that the real one lacks, and can choose the wrong order."], "structure": {"cell": {"a": 4.851, "c": 12.181}, "sites": [["Nb", "6c", 0, 0, 0.3747], ["Fe", "9d", 0.5, 0, 0.5], ["Zn", "3a", 0, 0, 0]], "relaxed_in": "r²SCAN", "starting_structure": "a calculated one from the Alexandria database"}, "values": {"filled_shells": {"Nb 4d": {"electrons_per_atom": 4.5, "centre_eV": -2.16, "lower_mark_eV": -4.8, "upper_mark_eV": -0.5}, "Fe 3d": {"electrons_per_atom": 6.8, "centre_eV": -2.6, "lower_mark_eV": -4.3, "upper_mark_eV": -1.0}, "Zn 3d": {"electrons_per_atom": 9.9, "centre_eV": -7.43, "lower_mark_eV": -7.6, "upper_mark_eV": -7.0}}, "states_at_the_fermi_level_per_eV_per_atom": 0.77, "mean_states_per_eV_per_atom_in_ranges_from_the_fermi_level": {"−1.5 to 0 eV": 1.05, "−0.3 to 0 eV": 0.67, "0 to 0.3 eV": 0.96, "0 to 1.5 eV": 0.89}, "shares_at_the_fermi_level_percent": {"Nb 4d": 41, "Fe 3d": 38, "Zn 3d": 1, "the rest": 20}, "states_at_the_fermi_level_per_eV_per_atom_of_its_element": {"Nb 4d": 0.96, "Fe 3d": 0.59, "Zn 3d": 0.027}}, "ground_state": {"method": "r²SCAN", "program": "our DFT code", "energy_above_hull_meV_per_atom": 31, "magnetic_order": "antiferromagnetic"}, "notes_on_the_results": {"notes": ["Within 1.5 eV of the Fermi level the density of states, per eV and atom and averaged over about 0.1 eV, is highest (1.90) at −1.25 eV. Within 1.5 eV of the Fermi level it is lowest (0.63) at −0.15 eV."]}, "run_times": {"this_property": ["Our DFT code, r²SCAN single point with density of states (12 atoms, 9×9×9 k-mesh, 16×16×16 k-mesh for the density of states, spin-polarised): 33 s on 16 vCPUs (AMD EPYC)."]}}